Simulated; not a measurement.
{"formula": "LaFe2Si2", "space_group": "I4/mmm", "property": "surface energy and work function", "of": {"face": "(0 0 1)", "termination": "half a plane of La, with Si at 1.33 Å beneath it as cut"}, "method": {"name": "r²SCAN on a slab", "program": "dft", "known_error": "In our r²SCAN tests on four faces of Fe and Ni, work functions were 0.25 to 1.0 eV too low, and Fe's mean surface energy matched measurement; other magnets' are untested."}, "notes": ["The slab was started in the crystal's magnetic order, and no other was tried at the face.", "The surface stress is rough: in our test on one face of a metal, it went from 0.8 to 1.9 N/m with the mesh and the thickness.", "The moments are sizes, for each element's outermost atoms, however deep those lie. Each is within a sphere whose radius is about 0.4 of its atom's shortest bond, so a change in that bond at the face changes the value by that alone.", "The cut leaves half of one plane on each side, and a face that ends in a whole plane can have very different values.", "The slab is bare and stoichiometric. A learned potential (PET-OMat) chose its cut and starting positions, from which r²SCAN relaxed it. A reconstruction may have been missed, and no other thickness was tried.", "The remaining notes are on the crystal's structure and ground state.", "r²SCAN puts the magnetic metals Cr, Fe and Co too low in energy beside many of their compounds, so one that has been made can seem unstable, most of all where that element is among its competing phases.", "r²SCAN can give a metal moments that are too large, or that the real one lacks, and can choose the wrong order."], "caution": "The crystal's structure or ground state is in some doubt; see the notes after the results.", "values": {"surface_energy_J_per_m2": 1.42, "work_function_eV": 1.93, "tensile_surface_stress_averaged_over_directions_N_per_m": 1.0, "outer_atoms_move_out_from_slab_middle_A": {"La": -0.29}, "moment_within_spheres_of_topmost_atoms_μB": {"Fe": 2.38}, "their_moment_within_spheres_in_the_crystal_μB": {"Fe": 2.43}}, "structure": {"cell": {"a": 4.116, "c": 10.124}, "sites": [["La", "2a", 0, 0, 0], ["Fe", "4d", 0, 0.5, 0.25], ["Si", "4e", 0, 0, 0.3687]], "relaxed_in": "r²SCAN", "starting_structure": "a calculated one from the Materials Project", "slab": {"atoms": 30, "thickness_A": 15.2, "surface_cell": {"a": 5.91, "b": 5.73, "gamma": 90.0}}}, "ground_state": {"method": "r²SCAN", "program": "dft", "energy_above_hull_meV_per_atom": 26, "magnetic_order": "antiferromagnetic"}, "notes_on_the_results": {"notes": ["The cut breaks 23.6 La–Fe (3.26 Å), 23.6 La–Si (3.16 to 3.24 Å) and 5.9 Si–Si (2.66 Å) bonds per nm², for the two new faces together.", "Another cut of this face gives 1.5 J/m², as the mean of its two sides.", "The remaining notes are on the crystal's structure and ground state.", "In its magnetic order, a distortion strains the crystal by up to 1.6%, which is averaged out in the structure that is given."]}, "run_times": {"this_property": ["The learned potential PET-OMat, first guess at the structure, which DFT may not use (10 atoms): 9 s on 4 vCPUs (AMD EPYC).", "The learned potential PET-OMat, screening and relaxations of candidate slabs, 3 runs (at most 96 atoms): from 49 s (1 face) to 3.3 min (12 faces) on 16 vCPUs, summing to 5.1 min.", "r²SCAN relaxation in a fixed cell, 5 runs (spin-polarised, cell with vacuum): from 48 s (30 atoms, 49 k-points, 5 steps) to 4.7 min (60 atoms, 20 k-points, 10 steps) on 16 vCPUs (AMD EPYC), summing to 9.6 min.", "r²SCAN single point, 9 runs (spin-polarised): from 34 s (10 atoms, 1,300 k-points) to 3.6 min (60 atoms, 35 k-points, cell with vacuum) on 16 vCPUs, summing to 14 min.", "Together these used 7.6 vCPU-hours.", "These runs were for 5 cuts of its faces together."]}}